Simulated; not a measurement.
{"formula": "Sn2O(SO4)", "space_group": "P-42_1c", "property": "electric field gradients and quadrupole couplings", "method": {"name": "r²SCAN", "program": "dft", "known_error": "In our tests on 74 crystals, 83 quadrupole couplings of various elements lay typically 10% from the measured ones, and within 25% four times in five, though small ones can be far off."}, "notes": ["The gradients are for atoms at rest. Vzz is the tensor's principal value of largest size. A coupling is the size of eQVzz/h, for the isotope's tabulated quadrupole moment Q (Stone, IAEA, INDC(NDS)-0833, 2021). A site's number counts its element's sites in the structure's order.", "Spin–orbit coupling is left out, which can move the gradients at and beside Sn. In our tests it moved some heavy elements' by next to nothing, and Bi's in Bi₂Se₃ by over half.", "The remaining notes are on the crystal's structure and ground state.", "The gap in r²SCAN is typically 20 to 30% too narrow, by our tests."], "caution": "The crystal's structure or ground state is in some doubt; see the notes after the results.", "values": {"sites": {"Sn1": {"Vzz_1e21_V_per_m2": -28.1, "asymmetry": 0.23}, "Sn2": {"Vzz_1e21_V_per_m2": -27.8, "asymmetry": 0.12}, "S": {"Vzz_1e21_V_per_m2": 1.5, "asymmetry": 0.58, "isotope": "33S", "quadrupole_coupling_size_MHz": 2.51, "highest_NQR_line_MHz": 1.32}, "O1": {"Vzz_1e21_V_per_m2": 2.33, "asymmetry": 0.76, "Vzz_axis": "at 24° to its shortest bond (to Sn)", "isotope": "17O", "quadrupole_coupling_size_MHz": 1.44, "highest_NQR_line_MHz": 0.398}, "O2": {"Vzz_1e21_V_per_m2": 13.6, "asymmetry": 0.13, "Vzz_axis": "towards a neighbouring S", "isotope": "17O", "quadrupole_coupling_size_MHz": 8.42, "highest_NQR_line_MHz": 2.52}, "O3": {"Vzz_1e21_V_per_m2": 13.4, "asymmetry": 0.13, "Vzz_axis": "towards a neighbouring S", "isotope": "17O", "quadrupole_coupling_size_MHz": 8.31, "highest_NQR_line_MHz": 2.49}, "O4": {"Vzz_1e21_V_per_m2": 13.5, "asymmetry": 0.14, "Vzz_axis": "at right angles to c (towards a neighbouring S)", "isotope": "17O", "quadrupole_coupling_size_MHz": 8.36, "highest_NQR_line_MHz": 2.5}, "O5": {"Vzz_1e21_V_per_m2": 14.0, "asymmetry": 0.31, "Vzz_axis": "towards a neighbouring S", "isotope": "17O", "quadrupole_coupling_size_MHz": 8.65, "highest_NQR_line_MHz": 2.55}}}, "structure": {"cell": {"a": 10.979, "c": 8.974}, "sites": [["Sn", "8e", 0.005, 0.1618, 0.1337], ["Sn", "8e", 0.0154, 0.2896, 0.757], ["S", "8e", 0.2072, 0.7925, 0.5078], ["O", "8e", 0.0169, 0.1266, 0.8881], ["O", "8e", 0.102, 0.8322, 0.5989], ["O", "8e", 0.1521, 0.321, 0.438], ["O", "8e", 0.1583, 0.7151, 0.0055], ["O", "8e", 0.1653, 0.1871, 0.65]], "relaxed_in": "r²SCAN", "starting_structure": "a calculated one from the Materials Project"}, "ground_state": {"method": "r²SCAN", "program": "dft", "energy_above_hull_meV_per_atom": 164, "magnetic_order": "none"}, "notes_on_the_results": {"notes": ["By Löwdin's projections, O2's p orbital along the axis of Vzz holds 1.43 electrons, and the two across it 1.78 each on average; O4's p orbital along the axis of Vzz holds 1.44 electrons, and the two across it 1.78 each on average; O5's p orbital along the axis of Vzz holds 1.43 electrons, and the two across it 1.79 each on average. These counts move charge from anions to cations, so they compare only between sites with like neighbours, and to about 0.03 electron. In our tests such counts followed large changes of a gradient, but not always those of about 10%.", "The remaining notes are on the crystal's structure and ground state.", "Learned potentials relaxed some other structures of this formula and put them higher, and DFT didn't calculate them, so one may still be lower."]}, "run_times": {"this_property": ["r²SCAN single point with electric field gradients (64 atoms, 54 k-points): 58 s on 16 vCPUs (AMD EPYC).", "r²SCAN single point (64 atoms, 54 k-points): 76 s on 16 vCPUs (AMD EPYC).", "Together these used 36 vCPU-minutes."]}}